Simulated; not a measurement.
{"formula": "La6Mg23C", "space_group": "Fm-3m", "property": "surface energy and work function", "of": {"face": "(1 1 0)", "terminations": ["half a plane of Mg, with 2 La at 0.31 Å beneath it as cut", "half a plane of Mg, with La2Mg11C at 1.58 Å beneath it as cut"]}, "method": {"name": "r²SCAN on a slab", "program": "dft", "known_error": "In our r²SCAN tests, work functions were 0.2 eV too low on average and up to 0.7 (37 faces of 16 crystals), and five elements' mean surface energies within 21% of measurement; compounds' are untested."}, "notes": ["The surface stress is rough: in our test on one face of a metal, it went from 0.8 to 1.9 N/m with the mesh and the thickness.", "The cut leaves half of one plane on each side, and a face that ends in a whole plane can have very different values.", "The cut breaks 16.7 Mg–Mg (2.97 to 3.19 Å), 15.4 La–Mg (3.56 to 3.77 Å), 4.0 La–La (3.79 Å) and 1.3 La–C (2.68 Å) bonds per nm², besides 2.7 Mg–Mg (3.51 Å) contacts, for the two new faces together.", "The slab's two sides differ, so its energy and stress are their means, and any pair of numbers is in the order of the terminations.", "The slab is bare and stoichiometric. A learned potential (PET-OMat) chose its cut and starting positions, from which r²SCAN relaxed it, with its middle held. A reconstruction may have been missed, and no other thickness was tried."], "structure": {"cell": {"a": 14.542}, "sites": [["La", "24e", 0.3156, 0, 0], ["Mg", "4a", 0, 0, 0], ["Mg", "24d", 0, 0.25, 0.25], ["Mg", "32f", 0.1207, 0.1207, 0.1207], ["Mg", "32f", 0.3269, 0.3269, 0.3269], ["C", "4b", 0.5, 0.5, 0.5]], "relaxed_in": "r²SCAN", "starting_structure": "a measured one from the Crystallography Open Database", "slab": {"atoms": 60, "thickness_A": 10.3, "surface_cell": {"a": 10.28, "b": 14.54, "gamma": 90.0}}}, "values": {"mean_surface_energy_J_per_m2": 0.89, "work_function_eV": [3.3, 3.42], "mean_tensile_surface_stress_averaged_over_directions_N_per_m": 0.5, "outer_atoms_move_out_from_slab_middle_A": [{"Mg": -0.06}, {"Mg": -0.1}]}, "ground_state": {"method": "r²SCAN", "program": "dft", "energy_above_hull_meV_per_atom": 0, "magnetic_order": "none"}, "notes_on_the_results": {"notes": ["Another cut of this face gives 0.87 J/m², as the mean of its two sides."]}, "run_times": {"this_property": ["The learned potential PET-OMat, first guess at the structure, which DFT may not use (30 atoms): 13 s on 4 vCPUs (AMD EPYC).", "The learned potential PET-OMat, screening and relaxations of candidate slabs, 4 runs: from 37 s (at most 112 atoms, 1 face) to 2.3 min (at most 200 atoms, 3 faces) on 16 vCPUs, summing to 5.5 min.", "r²SCAN relaxation in a fixed cell, 4 runs (60 atoms, cell with vacuum, 5 steps): from 65 s (16 k-points) to 2.5 min (12 k-points) on 16 vCPUs (AMD EPYC), summing to 6.1 min.", "r²SCAN single point, 7 runs: from 57 s (30 atoms, 288 k-points) to 2.1 min (60 atoms, 24 k-points, cell with vacuum) on 16 vCPUs (AMD EPYC), summing to 10 min.", "Together these used 5.8 vCPU-hours.", "These runs were for 4 cuts of its faces together."]}}